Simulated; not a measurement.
{"material": "K on BeTe(001)", "family": "semiconductors under one contact", "design": {"semiconductor": "BeTe", "face": "(001)", "contact": "K"}, "name": "K on BeTe(001)", "semiconductor": "BeTe", "semiconductor_face": "(001)", "contact": "K", "contact_structure": "bcc", "contact_space_group": "Im-3m", "spin": "none, so any magnetic order is left out", "terminating_element": null, "segregated_element": null, "method": "Periodic cells of alternating semiconductor and contact, each with two interfaces and its own orientation of the contact, which takes the strain. The learned potential PET-MAD chose each cell's endings and arrangement. Our DFT code then relaxed all but the semiconductor's middle in r²SCAN (PAW, 480 eV). A barrier joins r²SCAN's Fermi level to the bulk's HSE06 band edges through the electrostatic potential in that middle, with spin–orbit coupling in the valence edge. It and the interface energy are means of the cell's two interfaces. The interface energy is against the bulk semiconductor and the strained contact, whose strain energy is the learned potential's, at the chemical potentials given, which are in the middle of any range that is left free, and against the pure element for any added atoms. That with no reservoir has each cell at the potentials that favour it least, of those that the two crystals allow. A relaxation has settled once its forces are under 0.12 eV/Å and the next step promises under 0.03 eV, or once they are under 0.35 eV/Å and two steps have gained under 0.03 eV.", "check_against_measurements": {"summary": "The calculated electron barriers were compared with 84 published values, for cleanly laid metals and a few silicides on 16 semiconductors, and their difference between two semiconductors under one contact was 0.42 eV off (root mean square), or 0.38 eV without two partly finished cases. Diamond, SiC, GaN and ZnO were then set aside, as their barriers had been 0.6 to 1.2 eV off in separate checks of changing the contact, and on the other eleven it was 0.30 eV off, against 0.58 eV for predicting none, with barriers that were 0.16 eV too low on average, and nearly 0.4 eV on ZnS, ZnTe and CdTe. The difference between two contacts on one III–V crystal was worse than predicting none, and so was that between two nitrides or other such compounds on Si or Ge. On Ge, counting a later comparison, six of the seven contacts that were calculated under 0.35 eV measure 0.49 to 0.60. The ordered alloys, InAs, GaSb, AlSb, AlP, BP, BAs, BeTe, CdSe, the polar faces of CdS, compound contacts on any of these but Si and Ge, hole barriers, interface energies and the effect of changing the face are unchecked.", "properties": {"electron barrier": {"bar": "missed, with an error in a change of 0.42 eV, against a bar of 0.40 and 1.50 for predicting no change, once two partly finished cases are counted", "least_change_taken_as_resolved": "0.45 eV"}}, "failed": {"a barrier's change between two contacts on one III–V crystal": "an error in a change of 0.22 eV, against a bar of 0.40 and 0.17 for predicting no change", "a barrier's change between two nitrides or other such compounds on Si or Ge": "an error in a change of 0.36 eV, against a bar of 0.40 and 0.26 for predicting no change"}}, "notes": ["every interface is clean and at 0 K; the search lets the outer 3 to 4 Å of each crystal mix, which for a reactive metal can take up most or all of the contact, as that may be only 11 Å thick", "the search is short and can miss the lowest arrangement, and the barriers have no image lowering or band bending", "the k-mesh is shifted to leave out the zone's centre, so states at a band's very edge aren't sampled; a negative barrier means that the Fermi level lies in the band, and its size is rough", "VASP supplied the band edges' small steps from the k-mesh to the true extrema, and the spin–orbit shift"], "caution": "Some of these results are doubtful; see the notes after them.", "electron_barrier_eV": 2.15, "hole_barrier_eV": 0.25, "hse06_band_gap_eV": 2.41, "interface_energy_J_per_m2": -1.79, "interface_energy_with_no_reservoir_J_per_m2": -1.39, "values_are": "means over the cells", "cells_without_a_result": 0, "barrier_standard_error_eV": 0.08, "barrier_standard_error_is": "from the 0.14 eV by which such a contact's cells usually scatter", "chemical_potentials_against_the_elements_eV": {"Be": -0.47, "Te": -0.47, "K": 0.0}, "cells": [{"contact_face": "(100)", "contact_strains_percent": [6.0, 6.0], "area_angstrom2": 64.1, "formula": "Be32K12Te39", "electron_barrier_eV": 2.15, "hole_barrier_eV": 0.25, "interface_energy_J_per_m2": -1.82, "k_mesh": [4, 4, 1], "largest_force_eV_per_angstrom": 0.04, "relaxation_settled": true, "thickest_mixed_layer_angstrom": 3.1, "contact_atoms": 12, "contact_atoms_over_3.6_angstrom_from_the_semiconductors": 0, "structure_from_the_learned_potential": {"lattice_angstrom": [[8.005, 0.0, 0.0], [0.0, 8.005, 0.0], [-3.945, -4.031, 35.891]], "species": ["Te", "K", "K", "K", "K", "Te", "Te", "Te", "Te", "Be", "Be", "Be", "Be", "Te", "Te", "Te", "Te", "Be", "Be", "Be", "Be", "Te", "Te", "Te", "Te", "Be", "Be", "Be", "Be", "Te", "Te", "Te", "Te", "Be", "Be", "Be", "Be", "Te", "Te", "Te", "Te", "Be", "Be", "Be", "Be", "Te", "Te", "Te", "Te", "Be", "Be", "Be", "Be", "Te", "Te", "Te", "Te", "Be", "Be", "Be", "Be", "Te", "Te", "Te", "Te", "Be", "Be", "Be", "Be", "Te", "Te", "Te", "Te", "K", "K", "K", "K", "Te", "Te", "K", "K", "K", "K"], "cartesian_positions_angstrom": [[7.997, 2.003, -15.715], [6.111, 3.889, -13.184], [1.903, 0.12, -13.191], [6.114, 0.12, -13.187], [1.905, 3.889, -13.192], [4.007, 6.008, -11.467], [8.01, 6.006, -11.372], [4.007, 2.004, -11.34], [8.01, 2.005, -11.19], [2.03, 6.006, -9.985], [5.983, 6.007, -9.985], [2.031, 2.003, -9.882], [5.984, 2.003, -9.88], [2.022, 4.026, -8.489], [2.022, 7.984, -8.488], [5.99, 4.028, -8.488], [5.99, 7.983, -8.487], [8.008, 4.016, -7.099], [0.003, 7.994, -7.098], [4.005, 7.991, -7.072], [4.005, 4.019, -7.073], [4.003, 6.003, -5.635], [4.003, 2.002, -5.656], [0.0, 6.003, -5.652], [0.001, 2.002, -5.67], [6.004, 2.001, -4.245], [6.004, 6.004, -4.245], [2.001, 2.001, -4.245], [2.001, 6.004, -4.245], [6.004, 4.002, -2.83], [6.004, 8.005, -2.83], [2.001, 4.002, -2.83], [2.001, 8.005, -2.83], [0.0, 0.0, -1.415], [0.0, 4.002, -1.415], [4.002, 0.0, -1.415], [4.002, 4.002, -1.415], [0.0, 2.001, 0.0], [0.0, 6.004, 0.0], [4.002, 2.001, 0.0], [4.002, 6.004, 0.0], [2.001, 6.004, 1.415], [2.001, 2.001, 1.415], [6.004, 6.004, 1.415], [6.004, 2.001, 1.415], [2.001, 8.005, 2.83], [2.001, 4.002, 2.83], [6.004, 8.005, 2.83], [6.004, 4.002, 2.83], [4.002, 4.002, 4.245], [4.002, 0.0, 4.245], [8.005, 4.002, 4.245], [8.005, 0.0, 4.245], [4.003, 6.003, 5.655], [4.001, 2.001, 5.653], [-0.003, 6.003, 5.652], [-0.001, 2.001, 5.644], [1.997, 6.002, 7.089], [1.992, 2.0, 7.082], [6.002, 6.002, 7.094], [6.008, 1.999, 7.084], [1.99, 0.002, 8.483], [1.99, 3.995, 8.482], [6.006, 3.994, 8.486], [6.007, 0.003, 8.488], [3.995, 3.993, 9.928], [3.995, 8.005, 9.928], [8.002, 0.002, 9.955], [-0.003, 3.99, 9.954], [3.989, 5.998, 11.286], [8.0, 1.995, 11.36], [3.992, 1.996, 11.369], [8.005, 5.997, 11.378], [2.001, 7.998, 13.388], [5.986, 4.002, 13.366], [5.987, -0.012, 13.363], [2.0, 3.993, 13.392], [0.034, 1.988, 16.234], [4.005, 5.993, 15.595], [2.182, -0.176, 17.761], [5.87, 4.14, 17.743], [2.192, 4.14, 17.758], [5.881, -0.18, 17.722]]}, "structure_relaxed_in_r2scan": {"lattice_angstrom": [[8.005, 0.0, 0.0], [0.0, 8.005, 0.0], [-3.948, -4.025, 35.946]], "species": ["Te", "K", "K", "K", "K", "Te", "Te", "Te", "Te", "Be", "Be", "Be", "Be", "Te", "Te", "Te", "Te", "Be", "Be", "Be", "Be", "Te", "Te", "Te", "Te", "Be", "Be", "Be", "Be", "Te", "Te", "Te", "Te", "Be", "Be", "Be", "Be", "Te", "Te", "Te", "Te", "Be", "Be", "Be", "Be", "Te", "Te", "Te", "Te", "Be", "Be", "Be", "Be", "Te", "Te", "Te", "Te", "Be", "Be", "Be", "Be", "Te", "Te", "Te", "Te", "Be", "Be", "Be", "Be", "Te", "Te", "Te", "Te", "K", "K", "K", "K", "Te", "Te", "K", "K", "K", "K"], "cartesian_positions_angstrom": [[8.0, 2.007, -15.75], [6.107, 3.889, -13.131], [1.902, 0.118, -13.134], [6.108, 0.118, -13.132], [1.902, 3.889, -13.134], [4.004, 6.006, -11.46], [8.008, 6.006, -11.364], [4.004, 2.003, -11.322], [8.008, 2.003, -11.176], [2.028, 6.005, -9.985], [5.982, 6.005, -9.986], [2.026, 2.003, -9.874], [5.984, 2.003, -9.874], [2.021, 4.028, -8.489], [2.021, 7.982, -8.489], [5.988, 4.028, -8.489], [5.988, 7.982, -8.489], [8.006, 4.014, -7.096], [0.002, 7.994, -7.096], [4.004, 7.991, -7.07], [4.004, 4.018, -7.07], [4.003, 6.004, -5.645], [4.003, 2.002, -5.664], [0.0, 6.004, -5.661], [0.0, 2.002, -5.677], [6.004, 2.001, -4.245], [6.004, 6.004, -4.245], [2.001, 2.001, -4.245], [2.001, 6.004, -4.245], [6.004, 4.002, -2.83], [6.004, 8.005, -2.83], [2.001, 4.002, -2.83], [2.001, 8.005, -2.83], [0.0, 0.0, -1.415], [0.0, 4.002, -1.415], [4.002, 0.0, -1.415], [4.002, 4.002, -1.415], [0.0, 2.001, 0.0], [0.0, 6.004, 0.0], [4.002, 2.001, 0.0], [4.002, 6.004, 0.0], [2.001, 6.004, 1.415], [2.001, 2.001, 1.415], [6.004, 6.004, 1.415], [6.004, 2.001, 1.415], [2.001, 8.005, 2.83], [2.001, 4.002, 2.83], [6.004, 8.005, 2.83], [6.004, 4.002, 2.83], [4.002, 4.002, 4.245], [4.002, 0.0, 4.245], [8.005, 4.002, 4.245], [8.005, 0.0, 4.245], [4.001, 6.003, 5.665], [4.002, 2.001, 5.663], [-0.002, 6.003, 5.663], [-0.002, 2.001, 5.655], [1.999, 6.002, 7.086], [1.993, 1.999, 7.077], [6.002, 6.002, 7.088], [6.009, 1.999, 7.08], [1.991, 0.004, 8.485], [1.991, 3.994, 8.486], [6.008, 3.995, 8.488], [6.008, 0.003, 8.488], [3.998, 3.994, 9.916], [3.998, 8.006, 9.916], [8.003, 0.006, 9.947], [-0.002, 3.988, 9.947], [3.993, 6.0, 11.262], [8.004, 1.997, 11.349], [3.995, 1.997, 11.349], [8.006, 5.999, 11.356], [2.017, 7.986, 13.314], [5.978, 4.014, 13.293], [5.978, -0.023, 13.293], [2.016, 4.01, 13.314], [0.036, 1.986, 16.366], [4.012, 5.991, 15.59], [2.197, -0.184, 17.786], [5.862, 4.152, 17.759], [2.2, 4.153, 17.782], [5.867, -0.188, 17.754]]}}, {"contact_face": "(310)", "contact_strains_percent": [6.0, 0.5], "area_angstrom2": 48.1, "formula": "Be24K9Te29", "electron_barrier_eV": 2.13, "hole_barrier_eV": 0.28, "interface_energy_J_per_m2": -1.79, "k_mesh": [6, 4, 1], "largest_force_eV_per_angstrom": 0.081, "relaxation_settled": true, "thickest_mixed_layer_angstrom": 2.9, "contact_atoms": 9, "contact_atoms_over_3.6_angstrom_from_the_semiconductors": 1, "structure_from_the_learned_potential": {"lattice_angstrom": [[4.002, 4.002, 0.0], [-8.005, 4.002, 0.0], [-2.782, -1.498, 34.419]], "species": ["K", "Te", "K", "K", "Te", "Te", "Te", "Be", "Be", "Be", "Te", "Te", "Te", "Be", "Be", "Be", "Te", "Te", "Te", "Be", "Be", "Be", "Te", "Te", "Te", "Be", "Be", "Be", "Te", "Te", "Te", "Be", "Be", "Be", "Te", "Te", "Te", "Be", "Be", "Be", "Te", "Te", "Te", "Be", "Be", "Be", "Te", "Te", "Te", "Be", "Be", "Be", "Te", "Te", "Te", "K", "K", "K", "Te", "K", "K", "K"], "cartesian_positions_angstrom": [[-3.295, 5.464, -15.941], [0.066, 6.119, -15.906], [-1.977, 3.964, -13.032], [-5.882, 3.921, -13.215], [0.02, 1.964, -11.386], [-4.013, 6.039, -11.423], [-4.007, 2.01, -11.238], [2.004, 2.001, -9.972], [-1.976, 1.994, -9.92], [-2.026, 6.013, -9.924], [2.015, 3.991, -8.497], [-6.01, 4.016, -8.494], [-2.002, 4.003, -8.486], [-4.005, 3.995, -7.092], [0.005, 4.005, -7.093], [-0.0, 0.0, -7.084], [-4.0, 5.995, -5.658], [-0.001, 2.002, -5.652], [0.003, 6.003, -5.655], [-2.001, 2.001, -4.245], [-2.001, 6.004, -4.245], [2.001, 2.001, -4.245], [-2.001, 4.002, -2.83], [-6.004, 4.002, -2.83], [2.001, 4.002, -2.83], [0.0, 0.0, -1.415], [0.0, 4.002, -1.415], [-4.002, 4.002, -1.415], [0.0, 2.001, 0.0], [0.0, 6.004, 0.0], [-4.002, 6.004, 0.0], [-2.001, 6.004, 1.415], [2.001, 2.001, 1.415], [-2.001, 2.001, 1.415], [-6.004, 4.002, 2.83], [2.001, 4.002, 2.83], [-2.001, 4.002, 2.83], [0.0, 4.002, 4.245], [-4.002, 4.002, 4.245], [0.0, 0.0, 4.245], [0.001, 6.002, 5.652], [-4.014, 6.006, 5.652], [0.006, 2.0, 5.65], [-2.01, 6.008, 7.077], [-1.993, 2.001, 7.084], [-6.01, 5.996, 7.091], [2.007, 3.997, 8.479], [-6.002, 3.991, 8.496], [-2.014, 4.013, 8.478], [-4.007, 7.99, 9.93], [-0.008, 4.02, 9.911], [-3.999, 3.984, 9.966], [-0.029, 2.011, 11.25], [-3.979, 5.976, 11.396], [-0.003, 5.994, 11.392], [1.997, 3.993, 13.129], [-1.855, 3.86, 13.314], [-6.1, 4.087, 13.028], [0.268, 1.69, 15.882], [0.893, 5.246, 17.057], [-4.392, 6.317, 16.14], [-0.945, 2.645, 21.219]]}, "structure_relaxed_in_r2scan": {"lattice_angstrom": [[4.002, 4.002, 0.0], [-8.005, 4.002, 0.0], [-2.771, -1.469, 34.413]], "species": ["K", "Te", "K", "K", "Te", "Te", "Te", "Be", "Be", "Be", "Te", "Te", "Te", "Be", "Be", "Be", "Te", "Te", "Te", "Be", "Be", "Be", "Te", "Te", "Te", "Be", "Be", "Be", "Te", "Te", "Te", "Be", "Be", "Be", "Te", "Te", "Te", "Be", "Be", "Be", "Te", "Te", "Te", "Be", "Be", "Be", "Te", "Te", "Te", "Be", "Be", "Be", "Te", "Te", "Te", "K", "K", "K", "Te", "K", "K", "K"], "cartesian_positions_angstrom": [[-3.396, 5.556, -15.908], [0.004, 6.16, -15.908], [-1.957, 3.947, -13.056], [-5.883, 3.916, -13.086], [0.024, 1.966, -11.37], [-3.999, 6.03, -11.41], [-3.99, 1.989, -11.241], [2.013, 1.999, -9.957], [-1.979, 1.989, -9.903], [-1.999, 6.005, -9.912], [2.02, 3.985, -8.492], [-6.004, 4.01, -8.498], [-1.998, 4.0, -8.486], [-4.001, 3.995, -7.081], [0.008, 4.003, -7.082], [0.007, -0.003, -7.076], [-3.999, 5.998, -5.661], [0.0, 2.001, -5.662], [0.002, 6.001, -5.661], [-2.001, 2.001, -4.245], [-2.001, 6.004, -4.245], [2.001, 2.001, -4.245], [-2.001, 4.002, -2.83], [-6.004, 4.002, -2.83], [2.001, 4.002, -2.83], [0.0, 0.0, -1.415], [0.0, 4.002, -1.415], [-4.002, 4.002, -1.415], [0.0, 2.001, 0.0], [0.0, 6.004, 0.0], [-4.002, 6.004, 0.0], [-2.001, 6.004, 1.415], [2.001, 2.001, 1.415], [-2.001, 2.001, 1.415], [-6.004, 4.002, 2.83], [2.001, 4.002, 2.83], [-2.001, 4.002, 2.83], [0.0, 4.002, 4.245], [-4.002, 4.002, 4.245], [0.0, 0.0, 4.245], [0.0, 6.001, 5.662], [-4.008, 6.004, 5.66], [-0.0, 2.0, 5.661], [-2.005, 6.002, 7.076], [-1.998, 2.004, 7.081], [-6.008, 5.998, 7.084], [2.001, 4.0, 8.485], [-5.997, 3.989, 8.499], [-2.015, 4.011, 8.494], [-4.002, 7.994, 9.916], [-0.007, 4.008, 9.905], [-4.001, 3.99, 9.957], [-0.015, 2.006, 11.247], [-3.975, 5.98, 11.391], [-0.009, 6.001, 11.383], [1.991, 4.005, 13.091], [-1.868, 3.863, 13.203], [-6.094, 4.087, 13.037], [0.247, 1.709, 15.93], [0.788, 5.245, 17.166], [-4.362, 6.312, 15.958], [-0.899, 2.662, 21.211]]}}, {"contact_face": "(110)", "contact_strains_percent": [6.0, -0.1], "area_angstrom2": 64.1, "formula": "Be32K13Te39", "electron_barrier_eV": 2.18, "hole_barrier_eV": 0.23, "interface_energy_J_per_m2": -1.76, "k_mesh": [4, 4, 1], "largest_force_eV_per_angstrom": 0.034, "relaxation_settled": true, "thickest_mixed_layer_angstrom": 2.7, "contact_atoms": 13, "contact_atoms_over_3.6_angstrom_from_the_semiconductors": 0, "structure_from_the_learned_potential": {"lattice_angstrom": [[-8.005, 0.0, 0.0], [-4.002, -8.005, 0.0], [0.004, 0.45, 36.257]], "species": ["Te", "Te", "K", "K", "K", "Te", "Te", "Te", "Te", "Be", "Be", "Be", "Be", "Te", "Te", "Te", "Te", "Be", "Be", "Be", "Be", "Te", "Te", "Te", "Te", "Be", "Be", "Be", "Be", "Te", "Te", "Te", "Te", "Be", "Be", "Be", "Be", "Te", "Te", "Te", "Te", "Be", "Be", "Be", "Be", "Te", "Te", "Te", "Te", "Be", "Be", "Be", "Be", "Te", "Te", "Te", "Te", "Be", "Be", "Be", "Be", "Te", "Te", "Te", "Te", "Be", "Be", "Be", "Be", "Te", "Te", "Te", "Te", "K", "K", "K", "K", "Te", "K", "K", "K", "K", "K", "K"], "cartesian_positions_angstrom": [[-3.935, -1.652, -15.793], [-3.992, -6.473, -15.73], [-5.724, -4.106, -13.376], [-9.879, -7.918, -13.223], [-2.106, 0.098, -13.197], [-8.0, -5.898, -11.334], [-3.999, -2.025, -11.301], [-7.998, -2.031, -11.508], [-3.996, -6.043, -11.238], [-9.987, -5.986, -9.899], [-1.975, -2.013, -9.979], [-6.012, -5.987, -9.898], [-6.02, -2.013, -9.974], [-1.983, -3.982, -8.474], [-6.018, -3.982, -8.475], [-10.003, -8.02, -8.499], [-5.997, -8.021, -8.5], [-3.999, -8.001, -7.092], [-4.002, -3.987, -7.089], [-8.003, -3.997, -7.063], [-3.999, -0.02, -7.095], [-4.002, -5.999, -5.661], [-8.003, -6.014, -5.657], [-8.004, -1.994, -5.645], [-4.001, -2.001, -5.646], [-6.004, -2.001, -4.245], [-2.001, -2.001, -4.245], [-6.004, -6.004, -4.245], [-10.006, -6.004, -4.245], [-6.004, 0.0, -2.83], [-2.001, 0.0, -2.83], [-6.004, -4.002, -2.83], [-10.006, -4.002, -2.83], [-4.002, -4.002, -1.415], [-8.005, -4.002, -1.415], [0.0, 0.0, -1.415], [-4.002, 0.0, -1.415], [-4.002, -2.001, 0.0], [-8.005, -2.001, 0.0], [-4.002, -6.004, 0.0], [-8.005, -6.004, 0.0], [-10.006, -6.004, 1.415], [-6.004, -6.004, 1.415], [-6.004, -2.001, 1.415], [-2.001, -2.001, 1.415], [-10.006, -4.002, 2.83], [-6.004, -4.002, 2.83], [-6.004, 0.0, 2.83], [-2.001, 0.0, 2.83], [-8.005, -8.005, 4.245], [-4.002, -8.005, 4.245], [-4.002, -4.002, 4.245], [-8.005, -4.002, 4.245], [-8.006, -6.004, 5.665], [-4.004, -6.002, 5.661], [-4.003, -2.0, 5.641], [-8.006, -2.007, 5.64], [-2.004, -2.005, 7.064], [-6.007, -2.006, 7.063], [-10.01, -6.003, 7.103], [-6.006, -6.004, 7.102], [-2.01, -3.981, 8.49], [-6.02, -0.027, 8.475], [-1.992, -0.026, 8.477], [-6.002, -3.982, 8.491], [-8.011, -3.955, 9.929], [-4.009, -0.046, 9.891], [-8.009, -0.026, 9.954], [-4.007, -3.99, 9.955], [-8.012, -6.016, 11.182], [-4.002, -6.026, 11.324], [-8.007, -1.975, 11.446], [-4.007, -2.008, 11.391], [-6.066, -4.13, 13.082], [-6.134, -7.866, 13.205], [-9.954, -4.123, 13.095], [-9.877, -7.863, 13.212], [-8.021, -5.76, 15.707], [-3.946, -3.631, 18.26], [-7.95, -2.493, 16.259], [-9.686, -7.114, 18.389], [-2.261, -3.664, 22.897], [-6.25, -7.095, 18.322], [-8.087, -1.368, 20.766]]}, "structure_relaxed_in_r2scan": {"lattice_angstrom": [[-8.005, 0.0, 0.0], [-4.002, -8.005, 0.0], [0.01, 0.453, 36.329]], "species": ["Te", "Te", "K", "K", "K", "Te", "Te", "Te", "Te", "Be", "Be", "Be", "Be", "Te", "Te", "Te", "Te", "Be", "Be", "Be", "Be", "Te", "Te", "Te", "Te", "Be", "Be", "Be", "Be", "Te", "Te", "Te", "Te", "Be", "Be", "Be", "Be", "Te", "Te", "Te", "Te", "Be", "Be", "Be", "Be", "Te", "Te", "Te", "Te", "Be", "Be", "Be", "Be", "Te", "Te", "Te", "Te", "Be", "Be", "Be", "Be", "Te", "Te", "Te", "Te", "Be", "Be", "Be", "Be", "Te", "Te", "Te", "Te", "K", "K", "K", "K", "Te", "K", "K", "K", "K", "K", "K"], "cartesian_positions_angstrom": [[-3.925, -1.657, -15.821], [-3.981, -6.456, -15.743], [-5.732, -4.092, -13.4], [-9.891, -7.938, -13.25], [-2.099, 0.088, -13.224], [-8.004, -5.887, -11.339], [-4.0, -2.027, -11.297], [-8.002, -2.043, -11.473], [-3.999, -6.044, -11.246], [-9.994, -5.988, -9.895], [-1.989, -2.015, -9.954], [-6.01, -5.987, -9.896], [-6.01, -2.013, -9.954], [-1.986, -3.987, -8.473], [-6.016, -3.987, -8.474], [-10.004, -8.017, -8.498], [-6.002, -8.017, -8.499], [-4.001, -8.0, -7.085], [-4.001, -3.99, -7.079], [-8.003, -3.998, -7.058], [-4.001, -0.017, -7.085], [-4.002, -6.0, -5.666], [-8.004, -6.012, -5.664], [-8.004, -1.993, -5.655], [-4.002, -2.001, -5.654], [-6.004, -2.001, -4.245], [-2.001, -2.001, -4.245], [-6.004, -6.004, -4.245], [-10.006, -6.004, -4.245], [-6.004, 0.0, -2.83], [-2.001, 0.0, -2.83], [-6.004, -4.002, -2.83], [-10.006, -4.002, -2.83], [-4.002, -4.002, -1.415], [-8.005, -4.002, -1.415], [0.0, 0.0, -1.415], [-4.002, 0.0, -1.415], [-4.002, -2.001, 0.0], [-8.005, -2.001, 0.0], [-4.002, -6.004, 0.0], [-8.005, -6.004, 0.0], [-10.006, -6.004, 1.415], [-6.004, -6.004, 1.415], [-6.004, -2.001, 1.415], [-2.001, -2.001, 1.415], [-10.006, -4.002, 2.83], [-6.004, -4.002, 2.83], [-6.004, 0.0, 2.83], [-2.001, 0.0, 2.83], [-8.005, -8.005, 4.245], [-4.002, -8.005, 4.245], [-4.002, -4.002, 4.245], [-8.005, -4.002, 4.245], [-8.006, -6.003, 5.666], [-4.004, -6.002, 5.664], [-4.004, -2.001, 5.648], [-8.006, -2.006, 5.647], [-2.003, -2.003, 7.063], [-6.006, -2.004, 7.063], [-10.008, -6.004, 7.094], [-6.005, -6.004, 7.094], [-2.01, -3.983, 8.485], [-6.017, -0.022, 8.474], [-1.992, -0.023, 8.475], [-6.0, -3.983, 8.486], [-8.008, -3.963, 9.914], [-4.005, -0.039, 9.885], [-8.006, -0.021, 9.938], [-4.005, -3.99, 9.944], [-8.008, -6.014, 11.176], [-4.003, -6.023, 11.306], [-8.008, -1.972, 11.415], [-4.006, -2.005, 11.371], [-6.057, -4.125, 13.062], [-6.123, -7.874, 13.179], [-9.959, -4.117, 13.07], [-9.893, -7.867, 13.177], [-8.034, -5.757, 15.75], [-3.904, -3.614, 18.267], [-7.943, -2.499, 16.218], [-9.699, -7.131, 18.403], [-2.254, -3.655, 22.941], [-6.238, -7.071, 18.34], [-8.125, -1.394, 20.691]]}}], "notes_on_the_results": {"notes": ["in cells 1, 2 and 3 the two interfaces together are rich in the semiconductor's anions, as the search could choose among a face's endings and add atoms; a real contact with fewer to draw on could have another barrier", "in cells 1 and 3 none of the contact's atoms is clear of the semiconductor's, so the Fermi level is the reacted layer's, which needn't be a metal", "in all of its cells the two crystals have mixed, so the interface isn't abrupt: the barrier there is that of the mixed layer found, and not of the contact's own crystal and face, and the interface energy includes the heat of that reaction, as far as this thin cell and short search let it go", "the search could add or remove atoms at the chemical potentials given, as if from a reservoir, and the interface energy includes what that gained; had the two crystals been their only source, with pure elements left over, the same cells would give −1.39 J/m², or less if those elements reacted in turn", "in cells 2 and 3 the thin contact has sheared, changed its structure or lost its order, as most atoms in its middle have left its crystal's sites, and the interface energy includes what that gained"]}, "run_times": ["structure search with the learned potential PET-MAD, 3 runs (62 to 84 atoms): 384 to 470 s each on 16 vCPUs (AMD EPYC).", "r²SCAN relaxation in our DFT code, 3 runs (62 to 84 atoms): 52 to 105 s each on 16 vCPUs (AMD EPYC, Intel Xeon).", "r²SCAN single point in our DFT code (83 atoms): 545 s on 16 vCPUs (Intel Xeon).", "r²SCAN single point in our DFT code, 2 runs (62 to 84 atoms): 50 to 117 s each on 16 vCPUs (AMD EPYC, Intel Xeon)."]}